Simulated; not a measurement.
{"formula": "Ba2LuPaO6", "space_group": "Fm-3m", "property": "band gap", "method": {"name": "HSE06, without phonons or spin–orbit coupling, but for the values that name the coupling", "program": "dft", "known_error": "In our three tests on gaps that end in an empty f level, HSE06 without spin–orbit coupling lay 0 to 1.1 eV above the measured optical gap."}, "notes": ["The change that spin–orbit coupling makes to the gap is from HSE06 made self-consistent with it.", "The remaining notes are on the crystal's structure and ground state.", "Few compounds of Pa have been made, so a missing competing phase is likelier than usual."], "structure": {"cell": {"a": 8.721}, "sites": [["Ba", "8c", 0.25, 0.25, 0.25], ["Lu", "4a", 0, 0, 0], ["Pa", "4b", 0.5, 0.5, 0.5], ["O", "24e", 0.2514, 0, 0]], "relaxed_in": "r²SCAN", "starting_structure": "a guess, made by putting other elements into another crystal's structure, and relaxing or resizing it with learned potentials"}, "values": {"band_gap_eV": 5.4, "gap_type": "direct", "valence_top_at": "X", "conduction_bottom_at": "X", "least_direct_gap_eV": 5.4, "band_gap_with_spin_orbit_eV": 5.15, "gap_type_with_spin_orbit": "indirect, but nearly direct", "least_direct_gap_with_spin_orbit_eV": 5.18}, "ground_state": {"method": "r²SCAN", "program": "dft", "energy_above_hull_meV_per_atom": 20, "band_gap_eV": 3.62, "band_gap_with_spin_orbit_eV": 3.29, "magnetic_order": "none"}, "notes_on_the_results": {"notes": ["The conduction bands are as low at L, to within 0.01 eV.", "The remaining notes are on the crystal's structure and ground state.", "The crystal lies 20 meV per atom above another structure of this formula, one from our own calculations in space group I4/m."]}, "run_times": {"this_property": ["HSE06 single point with band energies, 3 runs (10 atoms, 3×3×3 k-mesh): from 11 s (bands at 1 k-point) to 44 s (bands at 4 k-points) on 16 vCPUs, summing to 80 s.", "HSE06+SOC single point with band energies (10 atoms, 3×3×3 k-mesh, bands at 2 k-points): 2.4 min on 16 vCPUs (Intel Xeon).", "Together these used 59 vCPU-minutes."]}}